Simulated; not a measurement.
{"formula": "Ba3Pd7Au2", "space_group": "R-3m", "property": "plasma frequency and Fermi velocity", "method": {"name": "r²SCAN", "program": "The DFT code and BoltzTraP2 26.3.1", "known_error": "In our tests on 28 metals, its plasma frequencies missed the measured ones by 13% in the median and were mostly too high, most of all in the magnets Fe and FeSn, at 1.7 and 2.6 times the measured."}, "notes": ["BoltzTraP2 interpolated the bands from 663 irreducible k-points. The sums over the Fermi surface are at 300 K, without spin–orbit coupling. The plasma frequency is Drude's, unscreened. All electrons are taken to have one mean free path λ, which isn't calculated. Correlations that make electrons heavier are left out."], "structure": {"cell": {"a": 5.669, "c": 27.123}, "sites": [["Ba", "3a", 0, 0, 0], ["Ba", "6c", 0, 0, 0.139], ["Pd", "3b", 0, 0, 0.5], ["Pd", "18h", 0.1663, 0.8337, 0.4161], ["Au", "6c", 0, 0, 0.3326]], "relaxed_in": "r²SCAN", "starting_structure": "a calculated one from the Alexandria database"}, "values": {"plasma_frequency_eV": 1.67, "rms_fermi_velocity_1e5_m_per_s": 3.11, "resistivity_times_mean_free_path_1e-16_ohm_m2": 60.7, "lowest_plasma_frequency_eV": 1.64, "highest_plasma_frequency_eV": 1.71, "resistivity_times_mean_free_path_along_best_axis_1e-16_ohm_m2": 60.1, "resistivity_times_mean_free_path_along_worst_axis_1e-16_ohm_m2": 62.0}, "ground_state": {"method": "r²SCAN", "program": "dft", "energy_above_hull_meV_per_atom": 0, "magnetic_order": "none"}, "notes_on_the_results": {"notes": ["The plasma frequency is 1.64 eV in the ab plane and 1.71 along c, with a root mean square of 1.67. On their own k-mesh, these sums have 0.23 states per eV and atom at the Fermi level.", "The resistivity times λ is 60.1 × 10⁻¹⁶ Ω m² in the ab plane and 62.0 along c, with a harmonic mean of 60.7."]}, "run_times": {"this_property": ["r²SCAN single point with band energies (12 atoms, 196 k-points, bands at 40 k-points): 18 s on 4 vCPUs (AMD EPYC).", "r²SCAN single point with band energies, 6 runs (12 atoms, 196 k-points): from 14 s (bands at 98 k-points) to 32 s (bands at 320 k-points) on 16 vCPUs (AMD EPYC), summing to 2.7 min.", "BoltzTraP2, band interpolation and Boltzmann transport, 4 runs (12 atoms, 6 bands): from 2 s (40 irreducible k-points) to 4 s (663 irreducible k-points) on 4 vCPUs (Intel Xeon), summing to 11 s.", "Together these used 45 vCPU-minutes."]}}